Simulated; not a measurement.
{"formula": "NaFeTi3O8", "space_group": "Cm", "property": "effective masses", "method": {"name": "r²SCAN+U without spin–orbit coupling or phonons, as the bare bands' conductivity masses, averaged over each edge's carriers at 300 K", "program": "The DFT code and BoltzTraP2 26.3.1"}, "notes": ["A carrier's mass is the harmonic mean over directions.", "The distance to the next band is the least at one k-point, among the states within 0.1 eV of the edge.", "The masses are averaged over magnetic domains.", "The moments are held in their order, which a real crystal may have lost at 300 K. Another order, even of nearly the same energy, can halve or double a heavy mass.", "These masses can depend strongly on the U, and with the same U two codes differed by a quarter in one of our tests. Real carriers in such a crystal may hop as small polarons, which are left out.", "The remaining notes are on the crystal's structure and ground state.", "In our tests on oxides, the gap in r²SCAN with a U missed measured ones by 0.5 eV on average, and was about as often too wide as too narrow.", "r²SCAN+U can choose the wrong magnetic order, or give one to a crystal that really has none."], "caution": "Some of these results are doubtful; see the notes after them.", "structure": {"cell": {"a": 12.302, "b": 3.81, "c": 6.511, "beta": 107.41}, "sites": [["Na", "2a", 0, 0, 0], ["Fe", "2a", 0.3054, 0, 0.7397], ["Ti", "2a", 0.4047, 0, 0.3249], ["Ti", "2a", 0.6093, 0, 0.7335], ["Ti", "2a", 0.7075, 0, 0.3252], ["O", "2a", 0.1405, 0, 0.749], ["O", "2a", 0.2421, 0, 0.3725], ["O", "2a", 0.3849, 0, 0.0392], ["O", "2a", 0.4523, 0, 0.6683], ["O", "2a", 0.5663, 0, 0.4034], ["O", "2a", 0.634, 0, 0.0427], ["O", "2a", 0.7683, 0, 0.681], ["O", "2a", 0.8691, 0, 0.3282]], "relaxed_in": "r²SCAN+U (U = 2.5 eV on Fe and 1.4 eV on Ti)", "starting_structure": "a calculated one from the Materials Project"}, "values": {"electron_mass_mₑ": 9.7, "electron_masses_by_direction_mₑ": {"along b": 6.5, "at 9° from c": 12, "at 9° from the normal to the bc plane": 14}, "electron_density_of_states_mass_mₑ": 10, "effective_density_of_conduction_states_at_300_K_per_cm3": 8.3e+20, "distance_to_the_next_conduction_band_of_its_spin_eV": 0.01, "hole_mass_mₑ": 6.0, "hole_masses_by_direction_mₑ": {"along b": 2.5, "at 17° from the normal to the bc plane": 19, "at 17° from c": 23}, "hole_density_of_states_mass_mₑ": 9.2, "effective_density_of_valence_states_at_300_K_per_cm3": 7e+20, "distance_to_the_next_valence_band_of_its_spin_eV": 0.13}, "ground_state": {"method": "r²SCAN+U", "program": "dft", "energy_above_hull_meV_per_atom": 1, "magnetic_order": "antiferromagnetic"}, "notes_on_the_results": {"notes": ["The magnetic cell is twice as large as the crystal's primitive cell. That folds the bands, so the next band can be the same one, brought from another wavevector."], "on_the_method": {"known_error": "We have no test on magnets or on bands as narrow as its electrons' and holes', whose masses depend strongly on the functional and the U, and whose real carriers often hop as small polarons."}}, "run_times": {"this_property": ["r²SCAN+U single point with band energies, 5 runs (26 atoms, 150 k-points, spin-polarised): from 83 s (bands at 1 k-point) to 5.7 min (bands at 320 k-points) on 16 vCPUs (Intel Xeon), summing to 18 min.", "BoltzTraP2, band interpolation and Boltzmann transport (26 atoms, 18 bands, 355 irreducible k-points): 7 s on 4 vCPUs (AMD EPYC).", "Together these used 4.7 vCPU-hours."]}}